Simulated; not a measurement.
{"formula": "ZnMnInS4", "space_group": "Imma", "property": "band gap", "method": {"name": "HSE06, without phonons or spin–orbit coupling", "program": "dft", "known_error": "In our tests HSE06 and r²SCAN disagreed on which magnets are half-metals, as on Co₂MnSi and Co₂FeSi, and we have no test of one spin's gap against measurement."}, "notes": ["HSE06 exaggerates a metal's splitting of the spins, and can make a half-metal of one that really has no such gap, or no moments.", "The calculation keeps the crystal's symmetry, so it could miss a gap that needs orbitals or charges to order, or atoms to pair.", "The remaining notes are on the crystal's structure and ground state.", "Without a U, r²SCAN can turn an insulating sulfide or selenide with moments into a metal, as r²SCAN did GaV₄S₈ in our tests, though most such metals had no gap in HSE06 either.", "r²SCAN can give a metal moments that are too large, or that the real one lacks, and can choose the wrong order."], "values": {"band_gap_eV": 0.0, "gap_of_one_spin_eV": 2.61}, "structure": {"cell": {"a": 7.364, "b": 7.462, "c": 10.196}, "sites": [["Zn", "4e", 0, 0.25, 0.626], ["Mn", "4c", 0.25, 0.25, 0.25], ["In", "4a", 0, 0, 0], ["S", "8h", 0, 0.0193, 0.2535], ["S", "8i", 0.2449, 0.25, 0.0135]], "relaxed_in": "r²SCAN", "starting_structure": "a calculated one from the Alexandria database"}, "ground_state": {"method": "r²SCAN", "program": "dft", "energy_above_hull_meV_per_atom": 51, "band_gap_eV": 0.0, "magnetic_order": "ferromagnetic"}, "notes_on_the_results": {"notes": ["It is a half-metal in HSE06: the minority spin has a gap of 2.61 eV, with the Fermi level about 0.9 eV above the gap's lower edge.", "In r²SCAN it is a half-metal too."]}, "run_times": {"this_property": ["HSE06 single point with band energies (14 atoms, 4×4×4 k-mesh, bands at 6 k-points, spin-polarised): 62 s on 16 vCPUs (AMD EPYC).", "HSE06 single point with band energies (14 atoms, 4×4×4 k-mesh, bands at 6 k-points, spin-polarised): 63 s on 32 vCPUs (AMD EPYC).", "PBEsol+U single point, 2 runs (14 atoms, 2×2×2 k-mesh, spin-polarised): 7 to 8 s each on 4 vCPUs (AMD EPYC).", "PBEsol+U search for the lowest filling of the orbitals (14 atoms, 2×2×2 k-mesh, spin-polarised, light settings): 7 s on 4 vCPUs (AMD EPYC).", "Together these used 52 vCPU-minutes."]}}